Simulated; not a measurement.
{"formula": "CsBa2Ta3O10", "space_group": "P4/mmm", "property": "spin–orbit splittings at the band edges", "method": {"name": "r²SCAN with spin–orbit coupling", "program": "dft", "known_error": "In our tests on 11 semiconductors with no atom heavier than tellurium, r²SCAN's split-off energies were typically 5% under the measured ones (in Carrier and Wei, arXiv:cond-mat/0403409), while its gaps are usually too narrow, and its spin splittings have had only one test against measurement (Sakano et al., arXiv:1205.3005)."}, "notes": ["The bands, and so the gap, were made self-consistent with spin–orbit coupling, with no atom moved.", "The crystal has an inversion, which with time reversal keeps every level twofold, so no band's spins are split.", "The remaining notes are on the crystal's structure and ground state.", "The gap in r²SCAN is typically 20 to 30% too narrow, by our tests."], "structure": {"cell": {"a": 3.963, "c": 15.901}, "sites": [["Cs", "1a", 0, 0, 0], ["Ba", "2g", 0, 0, 0.3566], ["Ta", "1d", 0.5, 0.5, 0.5], ["Ta", "2h", 0.5, 0.5, 0.2109], ["O", "2e", 0, 0.5, 0.5], ["O", "2h", 0.5, 0.5, 0.1001], ["O", "2h", 0.5, 0.5, 0.376], ["O", "4i", 0, 0.5, 0.2357]], "relaxed_in": "r²SCAN", "starting_structure": "a calculated one, made by putting other elements into a structure from the Materials Project or the Crystallography Open Database and relaxing it with the learned potential PET-OMat"}, "values": {"r²SCAN_gap_without_the_coupling_eV": 2.47, "r²SCAN_gap_with_the_coupling_eV": 2.46, "valence_top_at": "M", "conduction_bottom_at": "Γ", "valence_spin_splitting_meV": 0, "valence_spin_splitting_coefficient_α_eV_Å": 0, "conduction_spin_splitting_meV": 0, "conduction_spin_splitting_coefficient_α_eV_Å": 0}, "ground_state": {"method": "r²SCAN", "program": "dft", "energy_above_hull_meV_per_atom": 0, "magnetic_order": "none"}, "notes_on_the_results": {"notes": ["Without the coupling, neither edge is a threefold level that lies clear of the other bands, so no split-off energy is given."]}, "run_times": {"this_property": ["r²SCAN+SOC single point with band energies (16 atoms, 32 k-points, with a search for the band edges over many further k-points): 11 s on 16 vCPUs (AMD EPYC)."]}}